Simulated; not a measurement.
{"formula": "Cs2RbAsO4", "space_group": "Imm2", "property": "refractive index and optical absorption", "method": {"name": "r²SCAN by independent particles, moved to HSE06's gap, without excitons, local fields, phonons or spin–orbit coupling", "program": "dft", "known_error": "In our tests on 54 crystals with direct gaps over 1.2 eV, it missed the refractive index measured below the gap by 3% on average, while Abbe numbers were about a quarter too high, and absorption near the edge was often only half the measured."}, "notes": ["The remaining notes are on the crystal's structure and ground state.", "The gap in r²SCAN is typically 20 to 30% too narrow, by our tests."], "structure": {"cell": {"a": 6.44, "b": 8.584, "c": 6.741}, "sites": [["Cs", "4d", 0, 0.2431, 0], ["Rb", "2a", 0, 0, 0.5183], ["As", "2b", 0, 0.5, 0.4437], ["O", "4c", 0.2862, 0, 0.7957], ["O", "4d", 0, 0.3359, 0.5846]], "relaxed_in": "r²SCAN", "starting_structure": "a calculated one from the Open Quantum Materials Database"}, "values": {"refractive_index_at_long_wavelengths": 1.64, "electronic_permittivity": 2.69, "refractive_index_at_589_nm": 1.66, "refractive_index_at_589_nm_by_polarisation": {"along a": 1.66, "along b": 1.65, "along c": 1.67}, "birefringence_at_long_wavelengths": 0.014, "birefringence_at_589_nm": 0.016, "abbe_number": 48, "onset_of_direct_absorption_at_1_per_μm_eV": 5.49, "onset_above_band_gap_eV": 0.75, "onset_of_direct_absorption_at_10_per_μm_eV": 6.28, "direct_absorption_at_589_nm_per_μm": 0, "efficiency_of_an_ideal_solar_cell_0.5_μm_thick_by_direct_absorption_percent": 0.0}, "ground_state": {"method": "r²SCAN", "program": "dft", "energy_above_hull_meV_per_atom": 38, "magnetic_order": "none"}, "notes_on_the_results": {"notes": ["Every transition is moved up by 0.95 eV, which makes the least direct gap 4.74 eV, as in HSE06. That is also its band gap.", "The transition across r²SCAN's least direct gap, at Γ, is forbidden or nearly so: its Kane energy 2|p|²/m is under 0.01 eV. The first transition at that point whose mean Kane energy is 1 eV or more lies 0.76 eV higher.", "Direct absorption that is under 1 per μm, but can still matter in a thick piece, begins at the least direct gap of 4.74 eV.", "The polarisations' onsets lie close together: their spread, from where one reaches 1 per μm to where all do, is 0.03 eV.", "Up to 12 eV, the mean ε₂, smoothed by 0.1 eV, has peaks of 3.3 at 8.1 eV and 2.3 at 9.0 eV.", "The onsets share the error of HSE06's gap. In our tests on crystals other than halides to which it gave 4 to 6 eV, HSE06 missed 14 measured band gaps by 0.4 eV on average, nearly always too narrow, and 28 edges of absorption by as much, either way."]}, "run_times": {"this_property": ["HSE06 single point with band energies (8 atoms, 3×3×3 k-mesh, bands at 6 k-points): 6 s on 16 vCPUs (Intel Xeon).", "r²SCAN single point with independent-particle optics (8 atoms, 108 k-points, 69 bands, k·p interpolation between the k-points): 43 s on 4 vCPUs (Intel Xeon).", "r²SCAN single point with independent-particle optics (8 atoms, 108 k-points, 1 k-point for the optics, 19 empty bands): 22 s on 4 vCPUs (Intel Xeon).", "Together these used 5.9 vCPU-minutes."]}}